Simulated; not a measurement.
{"formula": "FrCoPO4", "space_group": "Pna2_1", "property": "altermagnetism and spin splitting", "method": {"name": "r²SCAN+U (U = 2.3 eV on Co)", "program": "dft", "known_error": "Its classing of a given order agreed with a second analysis for all 137 antiferromagnets in our tests, and r²SCAN overstated the largest splitting by 40% in the one metal that we set against photoemission (Yang et al., arXiv:2405.12575)."}, "notes": ["These values belong to the calculated collinear order, which may well not be the real one, and another order would have others.", "In the calculated order, spins are opposed in all of the Co–Co pairs at 4.54 Å and in none at 5.47 Å. The real crystal's pattern can be another.", "The remaining notes are on the crystal's structure and ground state.", "Nearly all the compounds of Fr from which the hull is built are copies of like elements' compounds, so a missing competing phase is likelier than usual.", "In our tests on oxides, the gap in r²SCAN with a U missed measured ones by 0.5 eV on average, and was about as often too wide as too narrow.", "r²SCAN+U can choose the wrong magnetic order, or give one to a crystal that really has none."], "caution": "Some of these results are doubtful; see the notes after them.", "values": {"is_altermagnet": true, "largest_spin_moment_within_a_sphere_μB": 2.51, "wave_type": "d", "mean_splitting_in_the_top_1_eV_of_filled_states_eV": 0.016, "mean_splitting_in_the_bottom_1_eV_of_empty_states_eV": 0.005, "largest_splitting_in_those_filled_states_eV": 0.078, "is_clearly_below_other_sorts_of_order": false, "best_other_order_less_best_altermagnet_meV_per_magnetic_atom": null}, "structure": {"cell": {"a": 9.535, "b": 9.413, "c": 5.469}, "sites": [["Fr", "4a", 0.0034, 0.2001, 0], ["Co", "4a", 0.1708, 0.5838, 0.0065], ["P", "4a", 0.1911, 0.4108, 0.5068], ["O", "4a", 0.0318, 0.3907, 0.5106], ["O", "4a", 0.2383, 0.7735, 0.0957], ["O", "4a", 0.235, 0.5336, 0.6782], ["O", "4a", 0.2416, 0.4456, 0.2449]], "relaxed_in": "r²SCAN+U (U = 2.3 eV on Co)", "starting_structure": "a guess, made by putting other elements into another crystal's structure, with its cell estimated from like compounds, by learned potentials and a fit to DFT's volumes"}, "ground_state": {"method": "r²SCAN+U", "program": "dft", "energy_above_hull_meV_per_atom": 0, "magnetic_order": "antiferromagnetic"}, "notes_on_the_results": {"notes": ["It is an altermagnet, of d-wave type. No translation or inversion takes one spin's atoms to the other's, but a twofold screw rotation does. So the two spins' bands are split, with a sign that changes across two surfaces through Γ. Of the orders that were searched, the best that isn't an altermagnet came out no higher than it. That compares the best order of each sort on the structure and k-points of the search's rougher runs, and so leaves out what each gains by relaxing. An order that alternates from cell to cell is no altermagnet. For each of the 7 distinct ways to double the cell, the one that is most like this order was also run, with no atom moved from this order's own relaxed structure. The lowest of those, which alternates across the (010) planes, lies within 0.5 meV per Co of it, which is too close to rank.", "The splittings leave out spin–orbit coupling, and are between each band and the same band of the other spin at its k-point. A mean splitting is over a mesh of 251 k-points that is skewed to keep off the planes where symmetry allows no splitting. The largest splitting found in the top 1 eV of the filled states is 0.078 eV, between −0.98 and −0.90 eV from the valence top, at a point near k = (0.41, 0.18, 0.17). Bands are paired in order of energy, which understates a splitting where they cross. Here k is in the reciprocal axes of the conventional cell."]}, "run_times": {"this_property": ["r²SCAN+U single point with band energies (28 atoms, 90 k-points, bands at 125 k-points, spin-polarised): 3.2 min on 16 vCPUs (AMD EPYC).", "r²SCAN+U single point, 8 runs (spin-polarised): from 70 s (28 atoms, 64 k-points) to 3.6 min (56 atoms, 32 k-points) on 16 vCPUs (AMD EPYC), summing to 19 min.", "Together these used 5.9 vCPU-hours."]}}